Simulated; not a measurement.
{"formula": "Ca5PdAu4", "space_group": "P4/mmm", "property": "orbital make-up of the electronic states", "method": {"name": "r²SCAN, with Löwdin's projections of the states", "program": "our DFT code", "known_error": "In our tests on 61 crystals, our DFT code and VASP agreed within 0.05 eV on a centre and 1 point on a share nine times in ten, but another choice of orbitals often changes a share by 10 to 60% of itself, and typically moves a centre by 0.1 eV, or by 0.3 for an early metal's d and 0.7 for a metal's p."}, "notes": ["Our DFT code projects the states on free atoms' orbitals, made orthogonal by Löwdin's method, and our own script averages over energy, so counts and shares are approximate.", "A shell's centre is the mean energy of the middle 80% of its filled states, over all its element's atoms, and its marks are the means around their 10% and 90% points. Its count includes its share of the bonds, so a formally empty shell has one too.", "Energies are from the Fermi level, and states are counted down to −12 eV. A shell may have gaps between its marks, so its centre is a mean and needn't be a level. Weight in a distant band can pull a mark far out, and the centre too.", "Densities of states are of both spins, and are converged to about 5%, except beside narrow peaks and in dips. Those at the Fermi level are averaged over about 0.1 eV, so beside a steep edge they take in its tail.", "The empty d shell of Ca is projected on for the shares, and not for the counts.", "The d shell of Ca is wide enough to take in part of the neighbours' states, so its weight at the Fermi level can be too high.", "These states are calculated without spin–orbit coupling, which would split Au 5d."], "caution": "Some of these results are doubtful; see the notes after them.", "values": {"filled_shells": {"Pd 4d": {"electrons_per_atom": 9.7, "centre_eV": -2.72, "lower_mark_eV": -3.3, "upper_mark_eV": -2.1}, "Au 5d": {"electrons_per_atom": 9.8, "centre_eV": -4.75, "lower_mark_eV": -5.3, "upper_mark_eV": -4.1}}, "states_at_the_fermi_level_per_eV_per_atom": 0.55, "mean_states_per_eV_per_atom_in_ranges_from_the_fermi_level": {"−1.5 to 0 eV": 0.3, "−0.3 to 0 eV": 0.56, "0 to 0.3 eV": 0.53, "0 to 1.5 eV": 0.53}, "shares_at_the_fermi_level_percent": {"Ca 3d": 50, "Au 5d": 3, "Pd 4d": 2, "the rest": 45}, "states_at_the_fermi_level_per_eV_per_atom_of_its_element": {"Ca 3d": 0.55, "Pd 4d": 0.087, "Au 5d": 0.043}}, "structure": {"cell": {"a": 3.601, "c": 17.795}, "sites": [["Ca", "1a", 0, 0, 0], ["Ca", "2g", 0, 0, 0.2025], ["Ca", "2g", 0, 0, 0.4044], ["Pd", "1d", 0.5, 0.5, 0.5], ["Au", "2h", 0.5, 0.5, 0.1008], ["Au", "2h", 0.5, 0.5, 0.3047]], "relaxed_in": "r²SCAN", "starting_structure": "a calculated one from the Alexandria database"}, "ground_state": {"method": "r²SCAN", "program": "our DFT code", "energy_above_hull_meV_per_atom": 38, "magnetic_order": "none"}, "notes_on_the_results": {"notes": ["Within 1.5 eV of the Fermi level the density of states, per eV and atom and averaged over about 0.1 eV, is highest (0.62) at +0.45 eV. Within 1.5 eV of the Fermi level it is lowest (0.16) at −1.35 eV.", "The rest of the states lies in shells that aren't named, such as most elements' outer s, or in no orbital, as between the atoms. At the Fermi level it is so large that the named shells are a poor description. Most metals' empty p shells aren't projected on, so their neighbours' counts and shares take in part of that weight."]}, "run_times": {"this_property": ["Our DFT code, r²SCAN single point with density of states, 2 runs (10 atoms, 300 k-points, 1,296-point k-mesh for the density of states): 19 to 22 s each on 16 vCPUs (AMD EPYC).", "Of these, the runs added for the analysis of the shells (methods run: r²SCAN) used 5.1 vCPU-minutes.", "Of these, the runs added for the analysis of the Fermi level (methods run: r²SCAN) used 5.9 vCPU-minutes.", "A calculation may also rest on runs that weren't added for it."]}}